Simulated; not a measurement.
{"formula": "Sr2Pd4PtGe3", "space_group": "P-4m2", "property": "optical response and colour of a metal", "method": {"name": "r²SCAN", "program": "dft", "known_error": "In our tests on 21 metals, its reflectance near 633 nm missed the measured one by 4 percentage points in the median, but by 19 to 28 in copper, TiN and AuAl₂, and in an earlier test by 38 in VN."}, "notes": ["The spectrum is that of independent particles, without local fields or spin–orbit coupling. The free electrons' damping isn't calculated, but taken as 0.1 eV. The transitions between bands are smeared by 0.1 eV, and their lifetimes, which would smooth peaks and dips, are left out.", "A reflectance is a flat surface's at normal incidence, and the colour is that of its mirror reflection in daylight. They and ε are means over polarisations. The film is free-standing and has that mean ε, and the sunlight is AM1.5G. The sphere is far smaller than the wavelength, and a value for a range is a mean over photon energy.", "The lowest plasmon is taken as the first energy at which ε₁ rises through zero with an ε₂ under 2, or under 5 if that zero is sharp. The strongest peak of energy loss can lie far higher. Over 8 eV ε₁ often grazes zero, so the plasmon can be many eV wide, and another zero could have counted. Its energy hasn't been tested against measurement."], "values": {"unscreened_plasma_energy_of_free_electrons_eV": 4.73, "least_unscreened_plasma_energy_over_polarisations_eV": 3.3, "polarisation_of_plasmon_and_onset": "across c", "lowest_plasmon_eV": 12.89, "interband_onset_eV": null, "reflectance_percent": {"450 nm": 48, "550 nm": 60, "633 nm": 59, "650 nm": 60}, "permittivity_at_633_nm": {"ε1": -6.2, "ε2": 13}, "interband_ε2": {"0.5 eV": 70, "0.75 eV": 40, "1 eV": 26, "1.25 eV": 19, "1.5 eV": 16, "2 eV": 13, "3 eV": 6.2, "5 eV": 5.7}, "plasmonic_quality_−ε1/ε2_at_633_nm": 0.46, "colour_CIELAB": {"L*": 81, "a*": -4, "b*": 10, "C*": 10}, "sunlight_absorbed_by_an_opaque_piece_percent": 36, "daylight_through_a_10_nm_film_percent": 35, "width_of_hyperbolic_range_eV": 0.0, "absorption_of_a_small_sphere_in_water_um2_per_um3": {"400 to 700 nm": 30, "700 to 1350 nm": 6.0}, "mean_interband_ε2_from_800_to_2500_nm": 30}, "structure": {"cell": {"a": 4.365, "c": 10.381}, "sites": [["Sr", "2g", 0, 0.5, 0.258], ["Pd", "1a", 0, 0, 0], ["Pd", "1b", 0.5, 0.5, 0], ["Pd", "2g", 0, 0.5, 0.6448], ["Pt", "1c", 0.5, 0.5, 0.5], ["Ge", "1d", 0, 0, 0.5], ["Ge", "2g", 0, 0.5, 0.8801]], "relaxed_in": "r²SCAN", "starting_structure": "a calculated one from the Alexandria database"}, "ground_state": {"method": "r²SCAN", "program": "dft", "energy_above_hull_meV_per_atom": 112, "magnetic_order": "none"}, "notes_on_the_results": {"notes": ["The free electrons' plasma energy is 4.73 eV (5.3 across c and 3.3 along c). The plasmon is given for light polarised across c, where the crystal conducts best. That polarisation's ε₁ first rises through zero at 4.32 eV, but with an ε₂ of 5.5 that is too damped to count as a plasmon. The lowest zero that is sharp, or has little loss, is the plasmon at 12.89 eV.", "For light polarised across c, the ε₂ of the transitions between bands is already over 1 at 0.3 eV, the lowest energy that is looked at, so no onset is given. A clear window, in which it stays under 1 just above the plasmon, is looked for only where the plasmon lies under 5 eV.", "The absorption of a small sphere of it in water has no strong, clear peak between 0.5 and 5 eV, but rises to 67 μm² per μm³ by 5 eV. The sphere's plasmon needs ε₁ near −3.5 and a small ε₂.", "From 3.47 eV to 4.32 eV, ε₁ is negative for one polarisation and positive for another, and that is the widest of several such stretches. But to count as hyperbolic it has to be larger in size than ε₂ in both, and no such range is 0.05 eV wide. Within that stretch it comes nearest at 3.96 eV, where ε is −0.44 + 6.2i across c and 1.2 + 5.4i along c."]}, "run_times": {"this_property": ["r²SCAN single point with independent-particle optics (10 atoms, 294 k-points, 147-point k-mesh for the optics, 174 bands, k·p interpolation between the k-points): 83 s on 4 vCPUs (AMD EPYC)."]}}